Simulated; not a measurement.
{"formula": "Sr2InGe2", "space_group": "P4/mbm", "property": "relaxed structure and formation energy", "method": {"name": "r²SCAN", "program": "dft", "known_error": "On alloys and other crystals with few anions or none in our tests, it missed measured formation enthalpies by 0.05 eV per atom and volumes by 1.5% on average. Its competing phases and elements may have used any of our builds. Put on one zero, their energies agreed within 0.13 meV per atom in nine of ten, but about one magnetic run in fifty ended in another state."}, "notes": ["A learned potential took the relaxation's first steps, and DFT finished it. No distortion of lower symmetry was looked for, except any that an order of spins or orbitals brings, so the crystal may be unstable against one.", "The hull is built from a list of measured and predicted phases of these elements, in the same method. Most of those were relaxed by a learned potential and then loosely by DFT, which in a few left the potential's cell as it was.", "The states at the Fermi level are averaged over about 0.1 eV.", "The formation energy is relative to fcc Sr (ferromagnetic in r²SCAN, unlike the real metal; the moments lower that metal by about 8 meV per Sr atom), tetragonal In and diamond Ge.", "Our list of phases has no other structure of this formula, so none was compared."], "structure": {"cell": {"a": 7.541, "c": 4.808}, "sites": [["Sr", "4g", 0.1762, 0.6762, 0], ["In", "2b", 0, 0, 0.5], ["Ge", "4h", 0.3808, 0.8808, 0.5]], "relaxed_in": "r²SCAN", "before_relaxation": {"source": "a calculated one from the Alexandria database", "space_group": "P4/mbm", "cell": {"a": 7.604, "c": 4.831}, "sites": [["Sr", "4g", 0.1756, 0.6756, 0], ["In", "2b", 0, 0, 0.5], ["Ge", "4h", 0.3791, 0.8791, 0.5]]}}, "values": {"formation_energy_eV_per_atom": -0.591, "energy_above_hull_meV_per_atom": 56, "cohesive_energy_eV_per_atom": 3.34, "band_gap_eV": 0.0, "states_at_fermi_level_per_eV_per_atom": 0.42, "unenhanced_sommerfeld_coefficient_mJ_per_K2_per_mol_of_atoms": 1.0, "density_g_per_cm3": 5.29, "volume_Å3_per_atom": 27.35, "magnetic_order": "none", "dimensions_of_bonding": 3, "is_polar": false, "nearest_neighbours_Å": {"Ge–Ge": 2.54, "In–Ge": 3.01, "Sr–Ge": 3.25}, "neighbours": {"Sr": "6 Ge (2 at 3.25 and 4 at 3.31 Å), 4 In at 3.68 Å and 5 Sr (1 at 3.76 and 4 at 3.93 Å)", "In": "4 Ge at 3.01 Å and 8 Sr at 3.68 Å", "Ge": "1 Ge at 2.54 Å, 2 In at 3.01 Å and 6 Sr (2 at 3.25 and 4 at 3.31 Å)"}, "lowest_mixture_of_other_formulas": [{"formula": "SrGe", "space_group": "Cmcm", "share_of_atoms": 0.4, "formation_energy_eV_per_atom": -0.721, "structure_is_from": "the Materials Project"}, {"formula": "SrGe2", "space_group": "P-3m1", "share_of_atoms": 0.3, "formation_energy_eV_per_atom": -0.572, "structure_is_from": "the Materials Project"}, {"formula": "SrIn2", "space_group": "P6_3/mmc", "share_of_atoms": 0.3, "formation_energy_eV_per_atom": -0.621, "structure_is_from": "the Materials Project"}], "energy_above_that_mixture_meV_per_atom": 56}, "notes_on_the_results": {"notes": ["No moments survive from a start with parallel spins."]}, "run_times": {"relaxation_and_ground_state": ["The learned potential PET-MAD, first guess at the structure, which DFT may not use (10 atoms): 13 s on 4 vCPUs (AMD EPYC).", "r²SCAN single point, 4 runs (10 atoms): from 10 s (128 k-points, light settings) to 23 s (320 k-points) on 4 vCPUs (AMD EPYC), summing to 63 s.", "r²SCAN relaxation (10 atoms, 144 k-points, 5 steps): 10 s on 16 vCPUs (AMD EPYC).", "r²SCAN single point with band energies (10 atoms, 160 k-points, bands at 108 k-points): 11 s on 16 vCPUs (AMD EPYC).", "Together these used 11 vCPU-minutes."]}}